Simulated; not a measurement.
{"formula": "SrAuScSe3", "space_group": "Cmcm", "property": "Mössbauer parameters", "of": {"nucleus": "197Au"}, "method": {"name": "r²SCAN", "program": "dft", "known_error": "Those of linear gold(I) were 11 to 38% too small, and those of square-planar gold(III) up to 1.9 mm/s off, most of all where the measured one is near zero."}, "notes": ["Spin–orbit coupling is left out, which can move the gradients at and beside Au. In our tests it moved some heavy elements' by next to nothing, and Bi's in Bi₂Se₃ by over half.", "Where the asymmetry is near 1, the signs and Vzz's axis say little.", "The remaining notes are on the crystal's structure and ground state.", "The gap in r²SCAN is typically 20 to 30% too narrow, by our tests."], "values": {"sites": {"Au": {"isomer_shift_mm_per_s": null, "quadrupole_splitting_mm_per_s": 1.33, "Vzz_1e21_V_per_m2": 11.2, "asymmetry": 0.88, "Vzz_axis": "along a"}}}, "structure": {"cell": {"a": 4.047, "b": 13.608, "c": 10.474}, "sites": [["Sr", "4c", 0, 0.2427, 0.25], ["Au", "4c", 0, 0.5415, 0.25], ["Sc", "4a", 0, 0, 0], ["Se", "4c", 0, 0.9155, 0.25], ["Se", "8f", 0, 0.3633, 0.5421]], "relaxed_in": "r²SCAN", "starting_structure": "a calculated one from the Open Quantum Materials Database"}, "ground_state": {"method": "r²SCAN", "program": "dft", "energy_above_hull_meV_per_atom": 109, "magnetic_order": "none"}, "notes_on_the_results": {"notes": ["The parameters are for atoms at rest. Velocities are for the γ ray of 77.3 keV. The splitting has the sign of eQVzz, for the ground level's tabulated quadrupole moment Q of +547 mb (Stone, IAEA, INDC(NDS)-0833, 2021).", "At Au the isomer shift comes out as −0.74 mm/s.", "By Löwdin's projections in the DFT code, Au's d orbitals hold 9.71 electrons, and dxy + dx²−y² − (dxz + dyz)/2 − dz² is −0.02, with z along the axis of Vzz. These counts move charge from anions to cations, so they compare only between sites with like neighbours, and to about 0.03 electron. A positive imbalance makes Vzz more positive, but uneven p orbitals, which aren't counted, often outweigh it.", "The isomer shift is against a source in Pt, from the density at the nucleus by a straight line that is fitted to the measured shifts of 12 sites. It misses those by nearly a fifth of their range, so the shift isn't given as a value."]}, "run_times": {"this_property": ["r²SCAN single point with electric field gradients (12 atoms, 144 k-points): 12 s on 4 vCPUs (Intel Xeon).", "r²SCAN single point (12 atoms, 144 k-points): 35 s on 4 vCPUs (Intel Xeon).", "Together these used 3.1 vCPU-minutes."]}}